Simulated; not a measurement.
{"title": "The resistivity that dilute N adds to Al", "method": "Plane-wave PAW DFT in our DFT code, at 570 eV with a Fermi–Dirac smearing of 0.1 eV. In a small cell of 64 sites, r²SCAN relaxed each defect from one or more shaken starts with no symmetry, and the lowest end was searched for lower electronic and magnetic states in each functional but LAK, which is run without spin, and only where r²SCAN finds no moment. A moment that gains under 0.01 eV is dropped. That form, and up to two within 0.2 eV of it, were then relaxed with their symmetry held in a large cell of 216 sites at the crystal's own lattice, which chose between them. The resistivity is that of a lone defect in the infinite metal, to all orders in the large cell's self-consistent potential (on 3×3×3 k-points), and is averaged over its equivalent sites and orientations. One at.% is one defect for each 100 of the crystal's atoms. At the Al site, a separate search in that small cell began with the guest in holes beside the empty site. A few of its lowest new ends were further starts, and were ranked in the large cell too. One is taken if it's lower by about 0.02 eV or more. At the Al site, that search had one more start, which was modelled on the lowest form of a wider search of ours, in which learned potentials proposed forms and VASP relaxed them. At the Al site, a lower form of another sort, with the guest well off that site or a host atom off its own, is given separately, as a pair. Its gain is from the final runs, while the energies of the next lowest ends are the relaxations', so the two can differ. PBEsol, RPBE and LAK take the same structure, scaled to their own volume of the crystal. It's the cold, dilute limit, with no phonons, clusters or Kondo effect, and with no spin–orbit coupling unless that is named.", "our tests": "In our r²SCAN tests on about ten symmetric defects in six good metals, a denser mesh or a smearing of 0.04 eV changed the resistivity by at most 2%, and a cell of half the size by at most 4% (or 5% for one very weak scatterer). On 28 impurities' places, about twice as many fresh starts of the same kinds found nothing lower by more than about 0.01 eV, but other kinds of start often did. The functionals' spread is no bound on the error. Every guest between the sites also had a separate search, which began with it in a host atom's place. That found a lower form for about one in twelve, all in compounds, and their records give that form or tell of it. About half of all the guests between the sites also had a wider search in VASP, which led to a form lower than ours for about 4% of them, so some of the rest probably have one too. Where H, B, C, N, O, F, P, S, Cl or Ar stands for a host atom, it was also searched from farther off that site. That found a lower form or pair at about one site in five, as their records say. Other guests had that search only in a few roomy hosts. About 600 of the searched sites also had a wider search in VASP, which led to a still lower form or pair at about 4% of them, so some of the rest probably have one too.", "lab check": "This method passed its lab check on elemental metals. The main method differed from the measured residual resistivities of 67 solutes and vacancies, in 12 elemental metals, by 30% on average, where our limit for passing is 35%. The 6 vacancies were off by a factor of 1.6 on average (5 too high), and the 12 solutes in cobalt by a factor of 1.6 on average (11 too low). The worst was a magnetic solute, too low by a factor of 4.9 in r²SCAN, but within a quarter in three other functionals. The main method differed from 6 less certain values, among them Ru's only two, by a factor of 2.3 on average. We found no measurement for Rh, Ir or a compound.", "host": {"formula": "Al", "structure": "fcc", "space group": "Fm-3m (225)", "a, b and c in r²SCAN, Å": [3.995, 3.995, 3.995]}, "defects": [{"defect": "N between the sites", "the added resistivity in the dilute limit, in µΩ·cm per at.%, as a mean over directions": {"r²SCAN": 3.8, "PBEsol": 3.69, "RPBE": 3.65, "LAK": 3.94}, "the methods' range, as % of their mean": 8, "that resistivity from the small cell, in r²SCAN": {"relaxed": 3.81}, "the relaxed defect, in r²SCAN": {"nearest atoms' distances from it, Å (and those of their sites in the perfect crystal)": ["4 Al at 1.85 (1.73)"], "largest move of a host atom, Å": 0.12, "swelling of the crystal at a fixed number of sites, Å³, from the stress": 12.1}, "search": {"starts": 3, "of which ended in this form": 2, "next lowest ends, in r²SCAN": [{"eV higher, in the small cell": 0.83, "nearest atoms": {"Al": 6}, "shortest distance, Å": 2.03}]}}, {"defect": "N beside a vacancy on the Al site", "the added resistivity in the dilute limit, in µΩ·cm per at.%, as a mean over directions": {"r²SCAN": 5.35, "PBEsol": 4.88, "RPBE": 4.81, "LAK": 5.56}, "the methods' range, as % of their mean": 15, "that resistivity from the small cell, in r²SCAN": {"relaxed": 5.34, "with the host's atoms left on their sites": 5.42}, "the relaxed defect, in r²SCAN": {"nearest atoms' distances from it, Å (and those of their sites in the perfect crystal)": ["1 Al at 1.93 (1.79)", "4 Al at 1.99 (2.01)"], "largest move of a host atom, Å": 0.14, "distance from the site's middle, Å": 2.21, "swelling of the crystal at a fixed number of sites, Å³, from the stress": 0.5}, "search": {"starts": 4, "of which ended in this form": 2, "next lowest ends, in r²SCAN": [{"eV higher, in the small cell": 0.43, "nearest atoms": {"Al": 3}, "shortest distance, Å": 1.82}, {"eV higher, in the small cell": 0.75, "nearest atoms": {"Al": 5}, "shortest distance, Å": 1.86}]}, "doubts": ["Some of these results are doubtful; see the notes after them."], "notes_on_the_results": {"doubts": ["In r²SCAN it's only metastable, since the same atoms are 0.30 eV lower as a pair: N in a hole 3.2 Å from a vacancy on the Al site."]}}], "lower pairs": [{"defect": "N in a hole 3.2 Å from a vacancy on the Al site", "the added resistivity in the dilute limit, in µΩ·cm per at.%, as a mean over directions": {"r²SCAN": 5.39, "PBEsol": 5.07, "RPBE": 5.04, "LAK": 5.58}, "the methods' range, as % of their mean": 10, "its energy less that of N beside a vacancy on the Al site, which has the same atoms, eV": {"r²SCAN": -0.3, "PBEsol": -0.28, "RPBE": -0.35}, "that resistivity from the small cell, in r²SCAN": {"relaxed": 5.38, "with the host's atoms left on their sites": 5.25}, "the relaxed defect, in r²SCAN": {"nearest atoms' distances from it, Å (and those of their sites in the perfect crystal)": ["2 Al at 1.84 (1.68)", "1 Al at 1.86 (1.76)", "1 Al at 1.87 (1.81)"], "largest move of a host atom, Å": 0.17, "distance from the site's middle, Å": 3.22, "swelling of the crystal at a fixed number of sites, Å³, from the stress": 8.2}, "search": {"starts": 5, "of which ended in this form": 1, "next lowest ends, in r²SCAN": [{"eV higher, in the large cell": 0.28, "nearest atoms": {"Al": 5}, "shortest distance, Å": 1.93}]}, "doubts": ["Some of these results are doubtful; see the notes after them."], "notes_on_the_results": {"doubts": ["In r²SCAN the pair is hardly bound, if at all, as its energy is +0.00 eV against two separate defects, N between the sites and a vacancy on the Al site."]}}], "where it sits": {"about": "Each place's energy over the lowest one's, in eV, with any host atom that it replaces returned to the crystal. Vibrations are left out, and this doesn't say how much dissolves.", "between the sites": {"r²SCAN": 0.0, "PBEsol": 0.0, "RPBE": 0.0}, "beside a vacancy on the Al site": {"r²SCAN": 1.0, "PBEsol": 1.05, "RPBE": 0.99}, "in a hole 3.2 Å from a vacancy on the Al site": {"r²SCAN": 0.7, "PBEsol": 0.77, "RPBE": 0.65}}, "series": ["The resistivity of N between the sites in conductors for wiring", "The resistivity of foreign atoms between the sites of Al", "The resistivity of N in place of an atom in conductors for wiring", "The resistivity of foreign atoms on the Al site of Al", "The resistivity of N paired with a vacancy or a displaced atom in conductors for wiring"], "structures, in r²SCAN": {"crystal": {"primitive vectors, Å": [[0.0, 1.9977, 1.9977], [1.9977, 0.0, 1.9977], [1.9977, 1.9977, 0.0]], "atoms, Å": ["Al 0 0 0"], "supercell, in primitive vectors": [[6, 0, 0], [0, 6, 0], [0, 0, 6]]}, "N between the sites": {"place in the crystal, Å": [0.999, 0.999, 0.999], "nearest atoms, from there": ["N 0 0 0", "Al -1.07 -1.07 -1.07", "Al 1.07 1.07 -1.07", "Al 1.07 -1.07 1.07", "Al -1.07 1.07 1.07", "Al 3.041 1.008 1.008", "Al -1.008 -3.041 1.008", "Al -1.008 1.008 -3.041", "Al 1.008 3.041 1.008", "Al -3.041 -1.008 1.008", "Al 1.008 1.008 3.041", "Al -1.008 -1.008 3.041", "Al -3.041 1.008 -1.008", "Al -1.008 3.041 -1.008", "Al 1.008 -1.008 -3.041", "Al 1.008 -3.041 -1.008", "Al 3.041 -1.008 -1.008"]}, "N beside a vacancy on the Al site": {"place in the crystal, Å": [0.0, 0.0, 0.0], "nearest atoms, from there": ["N 0 -2.209 0", "Al -1.971 -1.941 0", "Al 0 -1.941 1.971", "Al 0 -1.941 -1.971", "Al 1.971 -1.941 0", "Al 1.971 1.964 0", "Al 0 1.964 -1.971", "Al 0 1.964 1.971", "Al -1.971 1.964 0", "Al 2.005 0.019 2.005", "Al -2.005 0.019 -2.005", "Al -2.005 0.019 2.005", "Al 2.005 0.019 -2.005", "Al 0 3.988 0", "Al 0 0.006 3.994", "Al -3.994 0.006 0", "Al 3.994 0.006 0", "Al 0 0.006 -3.994", "Al 0 -4.14 0"]}, "N in a hole 3.2 Å from a vacancy on the Al site": {"place of the site that lost its atom, Å": [0.0, 0.0, 0.0], "nearest atoms, from there": ["Al 1.973 0.002 1.967", "Al -0.002 -1.973 1.967", "Al -0.002 1.973 1.971", "Al -1.973 0.002 1.971", "Al -1.976 1.976 0.003", "Al 1.965 1.994 0.008", "Al -1.994 -1.965 0.008", "Al -2.041 0.011 -1.973", "Al -0.011 2.041 -1.973", "Al -0.109 -2.092 -1.916", "Al 2.092 0.109 -1.916", "Al 2.027 -2.027 0.054", "N 0.976 -0.976 -2.904", "Al 0.001 -0.001 3.99", "Al -0.001 4.009 0.005", "Al -4.009 0.001 0.005", "Al 4.012 -0.001 0.017", "Al 0.001 -4.012 0.017", "Al -0.067 0.067 -4.04", "Al 1.995 -1.995 3.995", "Al 1.997 1.995 3.994", "Al -1.995 -1.997 3.994", "Al -1.997 1.997 3.994", "Al 3.995 1.998 1.996", "Al -1.998 -3.995 1.996", "Al -1.996 3.997 1.997", "Al -3.997 1.996 1.997", "Al -2.05 -2.01 -4.005", "Al 2.01 2.05 -4.005", "Al 2.005 -4.043 -1.986", "Al 4.043 -2.005 -1.986", "Al 2.04 -2.04 -4.019", "Al -0.012 -4.037 -3.996", "Al 4.037 0.012 -3.996"]}}, "run_times": ["r²SCAN relaxation of the perfect crystal in our DFT code (1 atoms): 3 s on 8 vCPUs (AMD EPYC).", "r²SCAN relaxations from several starts, without symmetry, in our DFT code, 3 runs (64 to 65 atoms): 177 to 262 s each on 16 vCPUs (AMD EPYC, AMD EPYC 9755).", "r²SCAN search for lower electronic states in our DFT code, 3 runs (64 to 65 atoms): 84 to 212 s each on 16 vCPUs (AMD EPYC, AMD EPYC 9755).", "PBEsol stresses of the perfect crystal, for its volume, in our DFT code (1 atoms): 5 s on 8 vCPUs (AMD EPYC).", "PBEsol search for lower electronic states in our DFT code, 3 runs (64 to 65 atoms): 56 to 139 s each on 16 vCPUs (AMD EPYC, AMD EPYC 9755).", "RPBE stresses of the perfect crystal, for its volume, in our DFT code (1 atoms): 6 s on 8 vCPUs (AMD EPYC).", "RPBE search for lower electronic states in our DFT code, 3 runs (64 to 65 atoms): 53 to 66 s each on 16 vCPUs (AMD EPYC, Intel Xeon).", "r²SCAN relaxation in our DFT code, 3 runs (216 to 217 atoms): 75 to 447 s each on 16 vCPUs (AMD EPYC, AMD EPYC 9755).", "r²SCAN residual resistivity in our DFT code, 8 runs (64 to 217 atoms): 33 to 473 s each on 16 vCPUs (AMD EPYC, AMD EPYC 9755, Intel Xeon).", "PBEsol residual resistivity in our DFT code, 3 runs (216 to 217 atoms): 164 to 407 s each on 16 vCPUs (AMD EPYC, AMD EPYC 9755).", "RPBE residual resistivity in our DFT code, 3 runs (216 to 217 atoms): 173 to 330 s each on 16 vCPUs (AMD EPYC, Intel Xeon).", "LAK stresses of the perfect crystal, for its volume, in our DFT code (1 atoms): 6 s on 8 vCPUs (AMD EPYC).", "LAK residual resistivity in our DFT code, 3 runs (216 to 217 atoms): 208 to 288 s each on 16 vCPUs (AMD EPYC).", "r²SCAN single point on the perfect supercell in our DFT code, 2 runs (64 to 216 atoms): 6 to 15 s each on 16 vCPUs (AMD EPYC).", "PBEsol single point on the perfect supercell in our DFT code (216 atoms): 14 s on 16 vCPUs (AMD EPYC).", "RPBE single point on the perfect supercell in our DFT code (216 atoms): 13 s on 16 vCPUs (AMD EPYC).", "r²SCAN stresses of the perfect crystal, for its volume, in our DFT code (1 atoms): 4 s on 8 vCPUs (AMD EPYC)."]}